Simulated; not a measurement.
{"formula": "Cs2CoF6", "space_group": "Fm-3m", "property": "surface energy and band edges", "of": {"face": "(3 3 1)", "termination": "2 F, with Cs at 0.73 Å beneath it as cut"}, "method": {"name": "r²SCAN+U (U = 2.3 eV on Co) on a slab", "program": "dft", "known_error": "Magnets with a gap are untested, and on ten faces of other crystals ionisation energies were on average 0.8 eV too low in r²SCAN and 0.4 eV off in HSE06, and up to 1.7 and 1.1 too low. No slab in those tests had a U."}, "notes": ["Those differ slightly, which adds to the error of any difference between the runs, and can by itself fail a check.", "The slab was started in the crystal's magnetic order, and no other was tried at the face.", "The band edges are the crystal's own, and leave out the face's states in the gap.", "The moments are sizes, for each element's outermost atoms, however deep those lie. Each is within a sphere whose radius is about 0.4 of its atom's shortest bond, so a change in that bond at the face changes the value by that alone.", "The cut isn't flat, but goes round some atoms.", "The cut breaks 20.9 Cs–F (3.17 to 3.18 Å) bonds per nm², for the two new faces together.", "In the slab's middle, the orbitals that have a U started from the crystal's own filling. Near its faces they went on from a thinner slab's, which had started from that too. The free atoms were slightly shaken. The outer ions' other fillings weren't searched, and one may lie lower.", "The slab is bare and stoichiometric. A learned potential (PET-OMat) chose its cut and starting positions, from which r²SCAN+U relaxed it, with its middle held. A reconstruction may have been missed.", "The remaining notes are on the crystal's structure and ground state.", "In our tests on five chlorides and bromides, the gap in r²SCAN with a U was up to 1.5 eV too narrow. We have tested no fluoride, whose gap may be several eV too narrow.", "r²SCAN+U can choose the wrong magnetic order, or give one to a crystal that really has none."], "caution": "The crystal's structure or ground state is in some doubt; see the notes after the results.", "structure": {"cell": {"a": 8.906}, "sites": [["Cs", "8c", 0.25, 0.25, 0.25], ["Co", "4a", 0, 0, 0], ["F", "24e", 0.2012, 0, 0]], "relaxed_in": "r²SCAN+U (U = 2.3 eV on Co)", "starting_structure": "a measured one from the Crystallography Open Database", "slab": {"atoms": 72, "thickness_A": 16.4, "surface_cell": {"a": 6.29, "b": 14.07, "gamma": 102.7}}}, "values": {"surface_energy_J_per_m2": 0.17, "ionisation_energy_eV": 7.99, "electron_affinity_eV": 5.73, "gap_at_face_eV": 1.92, "filled_surface_states_above_valence_top_eV": 0.34, "tensile_surface_stress_averaged_over_directions_N_per_m": 0.1, "outer_atoms_move_out_from_slab_middle_A": {"F": -0.13}, "moment_within_spheres_of_topmost_atoms_μB": {"Co": 0.91}, "their_moment_within_spheres_in_the_crystal_μB": {"Co": 0.91}}, "ground_state": {"method": "r²SCAN+U", "program": "dft", "energy_above_hull_meV_per_atom": 0, "magnetic_order": "ferromagnetic", "kind_of_order_is_decided_in_this_method": false}, "notes_on_the_results": {"notes": ["A calculation of the band edges in HSE06 failed.", "The remaining notes are on the crystal's structure and ground state.", "The magnetic order is undecided, since the lowest states are too close to rank with confidence.", "The gap depends on the order: in r²SCAN+U and on the same k-points, another state, with opposed spins and no net moment, has a gap that is 0.06 eV wider."]}, "run_times": {"this_property": ["The learned potential PET-OMat, first guess at the structure, which DFT may not use (9 atoms): 9 s on 4 vCPUs (AMD EPYC).", "The learned potential PET-OMat, screening and relaxations of candidate slabs, 3 runs (at most 96 atoms): from 37 s (1 face) to 2.1 min (9 faces) on 16 vCPUs, summing to 4.6 min.", "r²SCAN+U relaxation in a fixed cell, 9 runs (spin-polarised): from 18 s (9 atoms, 96 k-points, 5 steps) to 3.6 min (72 atoms, 6 k-points, cell with vacuum, 6 steps) on 16 vCPUs (AMD EPYC), summing to 11 min.", "r²SCAN+U single point, 4 runs (spin-polarised): from 18 s (9 atoms, 80 k-points) to 29 s (9 atoms, 96 k-points) on 4 vCPUs (AMD EPYC), summing to 99 s.", "r²SCAN+U single point, 8 runs (spin-polarised, cell with vacuum): from 21 s (18 atoms, 16 k-points) to 1.7 min (72 atoms, 8 k-points) on 16 vCPUs (AMD EPYC), summing to 6.8 min.", "r²SCAN+U single point with band energies, 3 runs (spin-polarised, cell with vacuum): from 60 s (27 atoms, 16 k-points, bands at 20 k-points) to 3.9 min (72 atoms, 8 k-points, bands at 17 k-points) on 16 vCPUs (AMD EPYC), summing to 7.5 min.", "r²SCAN+U single point with band energies (9 atoms, 50 k-points, bands at 1 k-point, spin-polarised): 10 s on 4 vCPUs (AMD EPYC).", "HSE06 single point, 2 runs (spin-polarised): 56 s (9 atoms, 50 k-points) and 6.5 min (18 atoms, 4 k-points, cell with vacuum) on 16 vCPUs (AMD EPYC).", "PBEsol+U single point (9 atoms, 16 k-points, spin-polarised): 4 s on 4 vCPUs (AMD EPYC).", "PBEsol+U search for the lowest filling of the orbitals (9 atoms, 16 k-points, spin-polarised, light settings): 31 s on 4 vCPUs (AMD EPYC).", "PBEsol+U single point, 5 runs (9 atoms, 16 k-points, spin-polarised): 5 to 6 s each on 4 vCPUs (AMD EPYC), summing to 28 s.", "HSE06 single point (9 atoms, 50 k-points, spin-polarised): 35 s on 16 vCPUs (AMD EPYC).", "HSE06 single point, with its SCF unconverged, 5 runs (spin-polarised, cell with vacuum): from 54 s (18 atoms, 4 k-points) to 8.1 min (36 atoms, 4 k-points) on 16 vCPUs (AMD EPYC), summing to 26 min.", "Together these used 17 vCPU-hours.", "These runs were for 3 cuts of its faces together."]}}